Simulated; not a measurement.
{"formula": "NiCl2", "space_group": "R-3m", "property": "barrier to an ion's migration", "of": {"ion": "Ni", "charge": 2, "mechanism": "vacancy", "path": "the easiest"}, "method": {"name": "HSE06 in a supercell, on paths from nudged elastic bands in the learned potential PET-OMat", "program": "The DFT code, with UPET 0.3.1 and ASE 3.30 for the paths", "known_error": "In our tests on 21 barriers of charged defects in insulators, nearly all of them vacancies, HSE06 missed the measured one by 0.16 eV on average and was too low in 17, where r²SCAN missed by 0.13 eV; none of those tests was on a magnet."}, "notes": ["The barrier is the least energy, above the lowest form of one isolated vacancy, at which the hops that were found join into an endless path. The energy to make the vacancy, its binding to other defects, and zero-point motion are left out.", "The potential's own figures and the size corrections come from structures that the learned potential PET-OMat relaxed and DFT didn't. The potential was trained on PBE, and has no notion of charge.", "Each energy has its own size correction, for the strain between the defect and its periodic copies, which the potential finds in a cell of 288 atoms. The nearest copies lie hardly farther off in the larger cell, so it shows only part of the strain.", "HSE06 samples the supercell's whole zone with one special k-point.", "The search follows a limited number of forms and hops, and can miss a lower path.", "Fixed settings of the search for hops, unless a run says otherwise: BFGS relaxes the defect's forms to 0.015 eV/Å or for 150 steps, whichever comes first. Each hop is first relaxed halfway along, in up to 5 of the roomiest ways past the atoms in between. Only hops that may bear on a barrier, and a few more, get a band, by one of those ways. Another way gets one only if its middle lies below that band's top, so a lower way can be missed. A band starts with 5 to 9 images between its ends, and has springs of 1 eV/Å² and the improved tangent. FIRE moves it to 0.3 eV/Å or for 25 steps, and then, with its top image climbing and looser limits for the others, to 0.04 eV/Å or for 80 steps. A band that passes a resting place is split there. A top image that hasn't settled is then moved on its own, by BFGS. A hop is given up if its ends relax to other places, if over 0.12 eV/Å is left on its top image, or if an atom jumps over 2.2 Å between images. In a larger cell BFGS relaxes each form and saddle to 0.01 eV/Å or for 110 steps, with a saddle kept from moving along its unstable mode, or along its band if none is found. It counts as lost there if its fastest atom's distance to one of its 4 nearest neighbours changes by over 0.3 Å. Any band still running 120 minutes into the search is stopped, and so is any relaxation at 180 minutes.", "Fixed settings of the denser bands in PET-OMat: up to 12 hops that still have no saddle, and may decide the easiest path or the barrier that was asked for, get such bands from two starts, and keep the lower. Those have 7 to 35 images between their ends, whatever number the run has set, and springs of 5 eV/Å². FIRE moves them whole for up to 250 steps, and only then do their top images climb, by BFGS. They are given up 220 minutes into the search, and in this potential the search's other two limits on time are 180 minutes longer than usual.", "Fixed settings of DFT's correction of a hop: it takes up to 10 quasi-Newton steps, which start from the potential's force constants and move no atom over 0.2 Å. They end once the next is predicted to change the energy by under 0.02 eV, or 0.06 after the last that is allowed, and that change is added. A saddle whose first forces reach 0.15 eV/Å (rms) is also tested by a step off it, if any step is left. HSE06 takes its own such steps after the semilocal functional's, from that one's geometry and force constants wherever it has settled the cell.", "The remaining notes are on the crystal's structure and ground state.", "In our tests on five chlorides and bromides, the gap in r²SCAN with a U was up to 1.5 eV too narrow.", "r²SCAN+U+rVV10 can choose the wrong magnetic order, or give one to a crystal that really has none."], "caution": "Some of these results are doubtful; see the notes after them.", "structure": {"cell": {"a": 3.467, "c": 17.229}, "sites": [["Ni", "3a", 0, 0, 0], ["Cl", "6c", 0, 0, 0.2562]], "relaxed_in": "r²SCAN+U+rVV10 (U = 2.4 eV on Ni)", "starting_structure": "a measured one from the Crystallography Open Database"}, "values": {"barrier_eV": 0.97, "path_crosses_the_crystal": "in the ab plane", "hops_calculated_in_DFT": [{"between": "two Ni sites", "length_Å": 3.47, "direction": "along a", "saddle_above_the_lowest_form_eV": 0.97}], "neighbours_of_the_moving_ion": {"at_the_limiting_saddle": "2 Cl at 2.19 Å, 4 more Cl at 2.68 to 2.72 Å and 2 Ni at 3.04 Å", "nearest_other_atom_there": "Cl at 4.02 Å", "nearest_Cl_there_had_they_not_moved": "1.66 Å", "nearest_Cl_when_it_is_on_its_lattice_site": "6 at 2.40 Å"}, "size_correction_in_the_barrier_eV": -0.05, "by_the_learned_potential_alone": {"barrier_eV": 0.98, "energies_along_the_limiting_hop_without_size_correction_eV": [0.0, 0.26, 0.8, 1.0, 1.03, 1.0, 0.83, 0.29, 0.0], "limiting_hop_bows_by_Å": 0.0}}, "ground_state": {"method": "r²SCAN+U+rVV10", "program": "dft", "energy_above_hull_meV_per_atom": 0, "magnetic_order": "antiferromagnetic"}, "notes_on_the_results": {"notes": ["The supercell has 96 atoms and repeats every 13.9 Å, with the crystal's lattice held. The vacancy is made by removing Ni²⁺, against a uniform background charge, so no polaron goes with it. The lattice is r²SCAN+U+rVV10's, and HSE06's own could give another barrier. Nothing is added to HSE06 for the dispersion forces that the ground state's method has. The potential has no notion of charge, so its own energies may be those of another charge.", "For comparison, r²SCAN+U+rVV10 by the DFT code puts the limiting saddle 0.98 eV above the same form of the vacancy, with the same correction for the cell's size, where HSE06 has 0.97.", "The supercell's net moment is 2.0 μB with the vacancy at rest, and 2.0 at the saddle, where the moving Ni has 1.7. Each was started from one pattern of spins, and other states of the spins or orbitals, which weren't searched, could shift the barrier. Hops that differ only in the spins of their two sites count as one, so another of them may be lower.", "On the vacancy as r²SCAN+U+rVV10 had relaxed it, HSE06 found forces of 0.12 eV/Å (rms), and took 1 step, which moved atoms by up to 0.02 Å. On the saddle as r²SCAN+U+rVV10 had relaxed it, HSE06 found forces of 0.11 eV/Å (rms), and took 1 step, which moved atoms by up to 0.02 Å.", "Of 2 candidate hops, the potential has a finished band for 1. Those with no finished band include one of 6.08 Å along ⟨−1 1 1⟩, whose roughly relaxed middle lies at 1.57 eV.", "HSE06's barrier was sought only for the easiest path. In the semilocal functional, the easiest path takes 0.98 eV, and joining hops into one network in all three directions takes 1.68 eV without a size correction, by a calculation that rests partly on structures which only the potential relaxed. The search tries no hop longer than 6.3 Å, and the 1.68 eV hop is nearly that long, so it may have missed a lower path.", "For such a defect a potential can be much farther from DFT than for a simple ion in a salt. To the potential this lattice is squeezed, with a mean pressure of 1.2 GPa, which can shift its own values. PET-OMat takes no spins as input, and learned mostly from parallel ones.", "In the supercell the potential has 1.03 eV for the saddle that limits its own easiest path, and on the same structures, with no atom moved, a second potential, MACE-MPA-0, has 1.14 eV."]}, "run_times": {"this_property": ["PBEsol+U single point (6 atoms, 25 k-points, spin-polarised): 5 s on 4 vCPUs (AMD EPYC).", "HSE06 single point, 2 runs (6 atoms, 25 k-points, spin-polarised): 5 to 7 s each on 16 vCPUs (AMD EPYC).", "HSE06 single point, 4 runs (95 atoms, 1 k-point, spin-polarised, charged cell): 2.3 to 2.9 min each on 32 vCPUs, summing to 11 min.", "r²SCAN+U+rVV10 single point (6 atoms, 25 k-points, spin-polarised): 5 s on 4 vCPUs (AMD EPYC).", "r²SCAN+U+rVV10 single point, 4 runs (95 atoms, 1 k-point, spin-polarised, charged cell): 37 to 43 s each on 16 vCPUs (AMD EPYC), summing to 2.6 min.", "The learned potential PET-OMat, relaxations and nudged elastic bands for a vacancy's hops, then single points of the smaller cell in MACE-MPA-0 (95 atoms, at least 1 path, minima and saddles relaxed again with 287 atoms): 4.0 min on 16 vCPUs (AMD EPYC).", "The learned potential PET-OMat, finite-difference Hessian to precondition DFT's steps, 2 runs (95 atoms): 64 to 65 s each on 4 vCPUs (AMD EPYC).", "Together these used 7.7 vCPU-hours."]}}